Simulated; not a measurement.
{"formula": "PdV2Se2S4", "space_group": "C2/m", "property": "magnetic ground state among collinear orders", "method": {"name": "r²SCAN+rVV10", "program": "dft", "known_error": "On metals of V to Ni other than oxides and halides in our tests, it told rightly whether a magnet has a net moment or is an antiferromagnet in 82 of 96, made strong magnets' net moments 14% too large on average, and gave moments to 13 of 22 that have no magnetic order. Its competing phases and elements may have used any of our builds. Put on one zero, their energies agreed within 0.13 meV per atom in nine of ten, but about one magnetic run in fifty ended in another state."}, "values": {"magnetic_order": "none", "kind_of_order_is_decided_in_this_method": true, "net_moment_μB_per_formula_unit": 0.0}, "structure": {"cell": {"a": 12.115, "b": 3.119, "c": 9.656, "beta": 114.44}, "sites": [["Pd", "2a", 0, 0, 0], ["V", "4i", 0.322, 0, 0.7046], ["Se", "4i", 0.0054, 0, 0.2563], ["S", "4i", 0.2096, 0, 0.1325], ["S", "4i", 0.3255, 0, 0.4505]], "relaxed_in": "r²SCAN+rVV10", "starting_structure": "a calculated one from the Open Quantum Materials Database"}, "ground_state": {"method": "r²SCAN+rVV10", "program": "dft", "energy_above_hull_meV_per_atom": 97}, "notes_on_the_results": {"notes": ["No lower state came from starting with parallel or opposed spins."]}}